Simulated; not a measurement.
{"formula": "Zr2Pd3Cu", "space_group": "P4mm", "property": "electron–phonon coupling and superconductivity", "method": {"name": "Harmonic phonons and their coupling to the electrons by linear response in r²SCAN, without spin–orbit coupling, and then the isotropic Eliashberg equations, with an assumed μ* of 0.13, the conventional value (arXiv:cond-mat/9604124), which we take at the phonons' root mean square energy", "program": "dft", "known_error": "In our tests on 39 superconductors it gave 0.3 to 5.5 times the measured transition temperature, and typically 1.3 times, on 20 its λ was typically 1.5 times the value inferred from experiment, and a few metals that hardly superconduct, or don't, got transitions of up to 12 K."}, "notes": ["The mesh of phonons stands for a supercell 13 Å wide. The electrons' smearing of 0.4 eV, with which the phonons were calculated, can hide a weak charge-density wave. For the sums over the Fermi surface, the phonons and their coupling were interpolated onto a much denser mesh.", "With an eighth of the points on the mesh for the Fermi surface, λ comes out within 1%. The full mesh's density of states is within 3% of the converged one. The phonons' own mesh wasn't refined. At q = (0, 0, 0.5), q = (0.5, 0, 0.5) and q = (0.5, 0.5, 0.5) in the reciprocal axes of the cell that is given, where a distortion would double the primitive cell, the phonons are merely interpolated, so an instability there could be missed.", "A transition temperature of zero means that none was found down to 0.1 K."], "structure": {"cell": {"a": 3.435, "c": 8.52}, "sites": [["Zr", "1a", 0, 0, 0], ["Zr", "1b", 0.5, 0.5, 0.4996], ["Pd", "1a", 0, 0, 0.3227], ["Pd", "1a", 0, 0, 0.6605], ["Pd", "1b", 0.5, 0.5, 0.8474], ["Cu", "1b", 0.5, 0.5, 0.17]], "relaxed_in": "r²SCAN", "starting_structure": "a calculated one from the Open Quantum Materials Database"}, "values": {"electron_phonon_coupling_lambda": 0.17, "lambda_by_the_element_that_moves": {"Zr": 0.05, "Pd": 0.09, "Cu": 0.03}, "three_lowest_branches_share_of_lambda_percent": 36, "most_strongly_coupled_share_of_the_zone_that_gives_half_of_lambda_percent": 44, "superconducting_temperature_K": 0.0, "superconducting_temperature_at_other_mu_star_K": {"0.10": 0, "0.16": 0}, "superconducting_temperature_anisotropic_K": 0.0, "sommerfeld_coefficient_with_phonon_enhancement_mJ_per_K2_per_mol_of_formula_units": 5.0, "states_of_both_spins_at_fermi_level_per_eV_per_atom": 0.3, "plasma_energy_eV": 4.0, "root_mean_square_fermi_speed_1e6_m_per_s": 0.59, "coupling_weighted_logarithmic_mean_phonon_energy_meV": 13, "coupling_weighted_root_mean_square_phonon_energy_meV": 16, "lambda_times_mean_square_phonon_energy_meV2": 41, "phonon_energy_below_which_half_of_lambda_lies_meV": 13, "highest_phonon_energy_meV": 30}, "ground_state": {"method": "r²SCAN", "program": "dft", "energy_above_hull_meV_per_atom": 0, "magnetic_order": "none"}, "run_times": {"this_property": ["r²SCAN single point, 2 runs (6 atoms): 6 s (100 k-points) and 15 s (784 k-points) on 4 vCPUs (Intel Xeon).", "r²SCAN relaxation (6 atoms, 384 k-points, 2 steps): 12 s on 4 vCPUs (Intel Xeon 6975P-C).", "r²SCAN DFPT electron–phonon coupling with its ground state, Boltzmann resistivity and Eliashberg equations (6 atoms, 432 k-points, 16-point q-mesh, 8,192-point fine k- and q-mesh): 32 min on 60 vCPUs (AMD EPYC).", "Together these used 32 vCPU-hours."]}}